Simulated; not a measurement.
{"formula": "Mg3IrIn3Ge2", "space_group": "P-62m", "property": "band gap", "method": {"name": "HSE06, without phonons or spin–orbit coupling", "program": "dft", "known_error": "In our tests HSE06 closed several narrow gaps, of up to 0.3 eV, and an optical one of 0.75 eV. A zero can also be false where the real crystal has a lower symmetry."}, "values": {"band_gap_eV": 0.0, "band_gap_with_spin_orbit_eV": null}, "structure": {"cell": {"a": 7.302, "c": 3.981}, "sites": [["Mg", "3f", 0.3811, 0, 0], ["Ir", "1a", 0, 0, 0], ["In", "3g", 0.7436, 0, 0.5], ["Ge", "2d", "1/3", "2/3", 0.5]], "relaxed_in": "r²SCAN", "starting_structure": "a calculated one from the Alexandria database"}, "ground_state": {"method": "r²SCAN", "program": "dft", "energy_above_hull_meV_per_atom": 77, "band_gap_eV": 0.0, "band_gap_with_spin_orbit_eV": 0.0, "magnetic_order": "none"}, "notes_on_the_results": {"notes": ["HSE06 with spin–orbit coupling wasn't run, since so plain a metal would have no gap with it either."]}, "run_times": {"this_property": ["HSE06 single point with band energies (9 atoms, 112 k-points, bands at 5 k-points): 42 s on 16 vCPUs (AMD EPYC)."]}}